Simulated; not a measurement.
{"formula": "Zr2FeIn", "space_group": "P4/mmm", "property": "magnetic ground state among collinear orders", "method": {"name": "r²SCAN", "program": "dft", "known_error": "On metals of V to Ni other than oxides and halides in our tests, it told rightly whether a magnet has a net moment or is an antiferromagnet in 82 of 96, made strong magnets' net moments 14% too large on average, and gave moments to 13 of 22 that have no magnetic order. Its competing phases and elements may have used any of our builds. Put on one zero, their energies agreed within 0.13 meV per atom in nine of ten, but about one magnetic run in fifty ended in another state."}, "notes": ["The moments are spins alone, and a site's is that within a sphere whose radius is about 0.4 of its atom's shortest bond.", "The polarisation is averaged over about 0.1 eV.", "Moments that are too large can reverse the polarisation's sign, as they do in iron.", "r²SCAN puts the magnetic metals Cr, Fe and Co too low in energy beside many of their compounds, so one that has been made can seem unstable, most of all where that element is among its competing phases.", "In our tests r²SCAN made most magnetic metals' net moments too large, a few by over half. A weak moment can be several times too large, and even a large one may not be real."], "caution": "Some of these results are doubtful; see the notes after them.", "structure": {"cell": {"a": 3.302, "c": 7.166}, "sites": [["Zr", "2g", 0, 0, 0.2136], ["Fe", "1c", 0.5, 0.5, 0], ["In", "1d", 0.5, 0.5, 0.5]], "relaxed_in": "r²SCAN", "starting_structure": "a calculated one from the Alexandria database"}, "values": {"magnetic_order": "ferromagnetic", "kind_of_order_is_decided_in_this_method": true, "net_moment_μB_per_formula_unit": 0.91, "magnetisation_T": 0.14, "site_moments_μB": {"Zr": -0.34, "Fe": 2.06, "In": 0.03}, "spin_polarisation_at_fermi_level_percent": 32, "list_of_orders": [{"order": "parallel spins", "energy_meV_per_magnetic_atom": 0}, {"order": "spins opposed in none of the Fe–Fe pairs at 3.30 Å, none at 4.67 Å and all at 7.17 Å", "energy_meV_per_magnetic_atom": 11.7}, {"order": "spins opposed in 1/4 of the Fe–Fe pairs at 3.30 Å, half at 4.67 Å and all at 7.17 Å", "energy_meV_per_magnetic_atom": 79}, {"order": "spins opposed in half of the Fe–Fe pairs at 3.30 Å, all at 4.67 Å and none at 7.17 Å", "energy_meV_per_magnetic_atom": 118}, {"order": "spins opposed in all of the Fe–Fe pairs at 3.30 Å, none at 4.67 Å and all at 7.17 Å", "energy_meV_per_magnetic_atom": 184}]}, "ground_state": {"method": "r²SCAN", "program": "dft", "energy_above_hull_meV_per_atom": 86}, "notes_on_the_results": {"notes": ["By their coarse meshes of k-points, the list's energies can be several meV off.", "The opposed moments on Zr are too small to count in the order's name, and over 0.5 μB they would make it ferrimagnetic.", "This is the lowest state found from 14 collinear starts. The list's distances and energies, per Fe, are from rougher runs with fewer k-points, on the structure relaxed from parallel spins. With the two compared states relaxed and with the full k-points, the best other state lies 8.2 meV per Fe higher. The list leaves out further states, from +125 up."]}}